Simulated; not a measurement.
{"formula": "TiFeCoGe", "space_group": "F-43m", "property": "magnetic ground state among collinear orders", "method": {"name": "r²SCAN", "program": "dft", "known_error": "On metals of V to Ni other than oxides and halides in our tests, it told rightly whether a magnet has a net moment or is an antiferromagnet in 82 of 96, made strong magnets' net moments 14% too large on average, and gave moments to 13 of 22 that have no magnetic order. Its competing phases and elements may have used any of our builds. Put on one zero, their energies agreed within 0.13 meV per atom in nine of ten, but about one magnetic run in fifty ended in another state."}, "notes": ["The moments are spins alone, and a site's is that within a sphere whose radius is about 0.4 of its atom's shortest bond.", "r²SCAN puts the magnetic metals Cr, Fe and Co too low in energy beside many of their compounds, so one that has been made can seem unstable, most of all where that element is among its competing phases.", "Plain r²SCAN's moments in the antiferromagnetic metals that we tested were about right where the measured ones are large, but 1 to 2 μB too high where those are about 2 μB or less. Plain r²SCAN also gives moments, small or large, to many metals that have no magnetic order."], "caution": "Some of these results are doubtful; see the notes after them.", "values": {"magnetic_order": "antiferromagnetic", "kind_of_order_is_decided_in_this_method": true, "net_moment_μB_per_formula_unit": 0.0, "site_moments_μB": {"Fe": [1.45, -1.45], "Co": [1.1, -1.1]}, "list_of_orders": [{"order": "the ground state's order (spins opposed in 1/3 of the Co–Fe pairs at 2.89 Å and 2/3 of the Fe–Fe pairs at 4.08 Å)", "energy_meV_per_magnetic_atom": -47}, {"order": "spins opposed in 1/4 of the Co–Fe pairs at 2.89 Å and half of the Fe–Fe pairs at 4.08 Å (0.8 μB on Co)", "energy_meV_per_magnetic_atom": -9.9}, {"order": "spins opposed in 1/4 of the Co–Fe pairs at 2.89 Å and none of the Fe–Fe pairs at 4.08 Å (0.8 to 1.1 μB on Fe)", "energy_meV_per_magnetic_atom": -1.1}, {"order": "parallel spins (0.9 μB on Fe and 0.7 μB on Co)", "energy_meV_per_magnetic_atom": 0}]}, "structure": {"cell": {"a": 5.806}, "sites": [["Ti", "4a", 0, 0, 0], ["Fe", "4c", 0.25, 0.25, 0.25], ["Co", "4d", 0.75, 0.75, 0.75], ["Ge", "4b", 0.5, 0.5, 0.5]], "relaxed_in": "r²SCAN", "starting_structure": "a calculated one from the Materials Project"}, "ground_state": {"method": "r²SCAN", "program": "dft", "energy_above_hull_meV_per_atom": 82}, "notes_on_the_results": {"notes": ["By their coarse meshes of k-points, the list's energies can be several meV off.", "Spins are opposed in 1/3 of the Co–Fe pairs at 2.90 Å and in 2/3 of the Co–Co pairs at 4.11 Å. The spins form alternating (100) layers, 2.9 Å apart.", "This is the lowest state found from 15 collinear starts. The list's distances and energies, per Fe or Co atom, are from rougher runs with fewer k-points, on the structure relaxed from parallel spins. With the two compared states relaxed and with the full k-points, this state lies 64 meV per Fe or Co atom below parallel spins. The list leaves out further states, from +12.8 up.", "In its magnetic order, a distortion strains the crystal by up to 2.8%, which is averaged out in the structure that is given."]}}